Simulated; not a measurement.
{"formula": "Mg3MoN3", "space_group": "Cmcm", "property": "dielectric response", "method": {"name": "r²SCAN+U (U = 2.7 eV on Mo) finite displacements for the vibrations and the Born charges, by forces and Berry phases, and PBEsol+U (U = 4.38 eV on Mo) perturbation theory for the electronic permittivity, at 0 K, in its magnetic order", "program": "dft", "known_error": "In our tests on magnetic insulators, nearly all with a U, PBEsol's electronic permittivity on its own structures was typically 17% above the measured one (17 crystals, whose mean errors ran from 5 to 40%), and in CrN, where it stood in as it does here, both permittivities were about 35% above those of one measured film, but no tested crystal had a moment on a 4d or 5d metal."}, "notes": ["The indices and the reflectance, at normal incidence, hold well below the gap and above the vibrations, and the polarisability is by Clausius and Mossotti's relation. A single permittivity is a mean over directions, and the single index and the reflectance follow from the mean electronic permittivity. The principal indices are listed lowest first, and the birefringence is their spread.", "Tensors have x along a and y in the plane of a and b, and a Born tensor is that of the atom at its site's listed position, with a row for each direction of the field. An element's sites are numbered in the structure's order.", "The listed frequencies are harmonic, at Γ and transverse, with each degenerate set given once, and a negative one is imaginary. Stability away from Γ wasn't calculated.", "The remaining notes are on the crystal's structure and ground state.", "r²SCAN can choose the wrong magnetic order, or give one to a crystal that really has none."], "caution": "Some of these results are doubtful; see the notes after them.", "values": {"static_permittivity": null, "electronic_permittivity": 10.5, "ionic_permittivity": null, "refractive_index": 3.25, "principal_refractive_indices": [2.702, 2.751, 4.089], "birefringence": 1.387, "reflectance_below_the_gap": 0.28, "electronic_polarisability_Å3_per_formula_unit": 15.8, "static_permittivity_tensor": null, "electronic_permittivity_tensor": [[7.57, 0, 0], [0, 7.3, 0], [0, 0, 16.7]], "born_charges_e": [{"site": "Mg1", "mean": 2.66, "tensor": [[2.93, 0, 0], [0, 2.53, 0], [0, 0, 2.54]]}, {"site": "Mg2", "mean": 2.22, "tensor": [[1.91, -0.76, 0], [-0.38, 2.06, 0], [0, 0, 2.69]]}, {"site": "Mo", "mean": 0.51, "tensor": [[4.42, 0, 0], [0, 2.15, 0], [0, 0, -5.06]]}, {"site": "N1", "mean": -2.8, "tensor": [[-2.94, 0, 0], [0, -4.13, 0], [0, 0, -1.34]]}, {"site": "N2", "mean": -2.4, "tensor": [[-4.11, 0.33, 0], [0.38, -2.34, 0], [0, 0, -0.76]]}], "infrared_active_frequencies_cm-1": [183, 196, 237, 247, 265, 280, 310, 324, 344, 368, 411, 447, 466, 634, 738, 810], "permittivity_that_each_adds": null, "other_optical_frequencies_cm-1": [-47, 135, 155, 190, 230, 246, 247, 261, 268, 299, 301, 351, 365, 391, 402, 426, 434, 458, 497, 519, 629, 677, 825], "highest_polar_longitudinal_frequency_cm-1": 823}, "structure": {"cell": {"a": 8.281, "b": 9.067, "c": 4.449}, "sites": [["Mg", "4c", 0, 0.1077, 0.25], ["Mg", "8g", 0.24, 0.3799, 0.25], ["Mo", "4c", 0, 0.6603, 0.25], ["N", "4c", 0, 0.8719, 0.25], ["N", "8g", 0.2275, 0.6198, 0.25]], "relaxed_in": "r²SCAN", "starting_structure": "a guess, made by putting other elements into a known structure and scaling its cell"}, "ground_state": {"method": "r²SCAN", "program": "dft", "energy_above_hull_meV_per_atom": 217, "magnetic_order": "antiferromagnetic"}, "notes_on_the_results": {"notes": ["Those differ slightly, which adds to the error of any difference between the runs, and can by itself fail a check.", "In r²SCAN the gap is under 0.3 eV, so the crystal was relaxed again in r²SCAN+U, with a U of 2.7 eV on Mo. These results are for that crystal, and the structure that is given is the one from which it began. The new cell is 4.1% larger, and its gap on the k-mesh is 0.90 eV.", "Perturbation theory here doesn't take r²SCAN with spin, so the electronic permittivity is PBEsol+U's, on the same structure. HSE06 gave no electronic permittivity. The response to a field didn't converge with the k-points of our usual mesh, and no finer one was run. So PBEsol stood in for HSE06, with a U of 4.38 eV on Mo. In our tests PBEsol+U's value was 8 to 34% above HSE06's in seven magnets, and 81% in one with a narrow gap, so it doesn't compare well with another crystal's in HSE06.", "The static permittivity is too unsure to count as a result. A vibration at Γ is imaginary, at 47i cm⁻¹, so in r²SCAN+U the crystal would distort, unless zero-point motion or heat holds it. The ions' response holds only at a minimum. Moving the atoms along the vibration at 47i cm⁻¹ would lower the space group to P2_1/m. As calculated, the static permittivity would be 22.3 along a, 17.4 along b and 26.7 along c, with a mean of 22.2.", "The lowest optical vibration's kinetic energy is 59% Mg, 26% N and 15% Mo, and the highest one's 100% N.", "By site, the lowest vibration's kinetic energy is 55% Mg2, 24% N2 and 15% Mo.", "In r²SCAN+U the crystal relaxed again to a b axis 7% longer than the given structure's. So the given structure's own values may differ.", "With so narrow a gap the electronic permittivity can be far off.", "The structure's symmetry forbids piezoelectricity.", "For comparison, the crystal was relaxed again and calculated wholly in PBEsol, with a U of 4.38 eV on Mo. Against the new cell's, its volume there is 1.2% smaller. Its gap on the k-mesh is then 0.84 eV. That gives a mean electronic permittivity of 10.97 and a static one of 22.3, with the lowest vibration at 43 cm⁻¹. That relaxation, and any run in PBEsol with phonons or Berry phases, count in this record's times, but not in its values.", "The remaining notes are on the crystal's structure and ground state.", "Calculated moments can open a gap as narrow as this crystal's in one that is really a metal, as r²SCAN's do in TaSe₂, though a real gap may also be wider."]}, "run_times": {"this_property": ["r²SCAN+U single point, 4 runs (14 atoms, spin-polarised): from 12 s (32 k-points, light settings) to 20 s (54 k-points) on 4 vCPUs (AMD EPYC), summing to 63 s.", "r²SCAN+U single point, 2 runs (14 atoms, spin-polarised): 16 s (224 k-points) and 20 s (256 k-points) on 16 vCPUs (AMD EPYC).", "r²SCAN+U search for the lowest filling of the orbitals, 2 runs (14 atoms, 16 k-points, spin-polarised, light settings): 14 to 16 s each on 4 vCPUs (AMD EPYC).", "r²SCAN+U relaxation, 2 runs (14 atoms, 120 k-points, spin-polarised): 15 s (2 steps) and 27 s (8 steps) on 16 vCPUs (AMD EPYC).", "r²SCAN+U single point with band energies, 2 runs (14 atoms, 224 k-points, spin-polarised): 15 s (bands at 22 k-points) and 27 s (bands at 152 k-points) on 16 vCPUs (AMD EPYC).", "r²SCAN+U finite-difference Γ-point phonons with their ground state (14 atoms, 128 k-points, spin-polarised): 13 min on 16 vCPUs (AMD EPYC).", "r²SCAN+U single point with Berry-phase polarisation, 18 runs (14 atoms, 324 k-points, spin-polarised): 52 s to 2.8 min each on 16 vCPUs (AMD EPYC), summing to 27 min.", "HSE06 single point (14 atoms, 54 k-points, spin-polarised): 1.9 min on 16 vCPUs (AMD EPYC).", "HSE06 DFPT permittivity and Born charges with their ground state (14 atoms, 54 k-points, 1,024-point non-uniform k-mesh for the field's response in a reduced basis, 4×4×4 k-mesh for the exact exchange in that response, spin-polarised): 2.7 h on 32 vCPUs (Intel Xeon).", "PBEsol+U single point, 6 runs (14 atoms, spin-polarised): from 9 s (32 k-points, light settings) to 39 s (256 k-points) on 4 vCPUs (AMD EPYC), summing to 1.9 min.", "PBEsol+U search for the lowest filling of the orbitals, 3 runs (14 atoms, 16 k-points, spin-polarised, light settings): 6 to 23 s each on 4 vCPUs (AMD EPYC), summing to 37 s.", "PBEsol+U single point, 3 runs (14 atoms, spin-polarised): from 6 s (32 k-points, light settings) to 34 s (224 k-points) on 4 vCPUs (AMD EPYC), summing to 50 s.", "PBEsol+U single point with band energies (14 atoms, 224 k-points, bands at 152 k-points, spin-polarised): 25 s on 16 vCPUs (AMD EPYC).", "PBEsol+U single point with band energies, 2 runs (14 atoms, 224 k-points, spin-polarised): 28 s (bands at 11 k-points) and 31 s (bands at 28 k-points) on 4 vCPUs (AMD EPYC).", "PBEsol+U DFPT permittivity and Born charges with their ground state (14 atoms, 128 k-points, 686-point k-mesh for the density and further k-points of its own for the field's response, spin-polarised): 1.8 min on 32 vCPUs (AMD EPYC).", "PBEsol+U relaxation (14 atoms, 120 k-points, spin-polarised, 6 steps): 17 s on 16 vCPUs (AMD EPYC).", "PBEsol+U single point with band energies (14 atoms, 216 k-points, bands at 151 k-points, spin-polarised): 28 s on 16 vCPUs (AMD EPYC).", "PBEsol+U single point with band energies (14 atoms, 216 k-points, bands at 28 k-points, spin-polarised): 29 s on 4 vCPUs (AMD EPYC).", "PBEsol+U DFPT Γ-point phonons, permittivity and Born charges with their ground state (14 atoms, 128 k-points, 360-point non-uniform k-mesh for the field's response in a reduced basis, spin-polarised): 21 min on 16 vCPUs (AMD EPYC).", "PBEsol+U DFPT permittivity and Born charges with their ground state (14 atoms, 512 k-points, 1,440-point non-uniform k-mesh for the field's response in a reduced basis, spin-polarised): 10 min on 32 vCPUs (Intel Xeon).", "Together these used 112 vCPU-hours."]}}